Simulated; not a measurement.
{"formula": "C6H6NO8PrS", "space_group": "P-1", "property": "refractive index and optical absorption", "method": {"name": "r²SCAN+rVV10 by independent particles, moved to HSE06's gap, without excitons, local fields, phonons or spin–orbit coupling", "program": "our DFT code"}, "notes": ["Local fields, which are strong in a molecule or a molecular ion, would lower the index most along its bonds, and can halve the birefringence, though they hardly changed a carbonate's. The 4f electrons of Pr are held in the core, so every transition from or to them is missing, and the real crystal can absorb light below these onsets.", "Coordinates of k are in the reciprocal axes of the conventional cell.", "The remaining notes are on the crystal's structure and ground state.", "Pr is calculated as trivalent, with its 4f electrons held in the core, so their moment and levels are left out. Its PAW file is pslibrary's, regenerated with an added f projector that was set by agreement with VASP.", "Pr's filled 4f level can really lie above the anions' bands, and narrow the gap greatly.", "The gap in r²SCAN+rVV10 is usually too narrow, unless a real 4f level lies inside it."], "structure": {"cell": {"a": 6.567, "b": 7.254, "c": 10.306, "alpha": 102.79, "beta": 93.67, "gamma": 91.84}, "sites": [["N", "2i", 0.1988, 0.1272, 0.1465], ["H", "2i", 0.1448, 0.4608, 0.7225], ["H", "2i", 0.1831, 0.8448, 0.1509], ["H", "2i", 0.2227, 0.407, 0.1376], ["H", "2i", 0.3112, 0.6104, 0.6977], ["H", "2i", 0.2946, 0.3261, 0.892], ["H", "2i", 0.2694, 0.7414, 0.9112], ["Pr", "2i", 0.3314, 0.2338, 0.4857], ["C", "2i", 0.2135, 0.9423, 0.0878], ["C", "2i", 0.2351, 0.2646, 0.0795], ["C", "2i", 0.2585, 0.8903, 0.9562], ["C", "2i", 0.273, 0.2165, 0.9469], ["C", "2i", 0.2838, 0.027, 0.8822], ["C", "2i", 0.3238, 0.9807, 0.7374], ["O", "2i", 0.0392, 0.7382, 0.4949], ["O", "2i", 0.1053, 0.6366, 0.262], ["O", "2i", 0.1403, 0.1741, 0.2676], ["O", "2i", 0.2865, 0.4781, 0.7015], ["O", "2i", 0.263, 0.0957, 0.6718], ["O", "2i", 0.3328, 0.8749, 0.4093], ["O", "2i", 0.3377, 0.5597, 0.4344], ["O", "2i", 0.4208, 0.8338, 0.6939], ["S", "2i", 0.1956, 0.7019, 0.3983]], "relaxed_in": "r²SCAN+rVV10", "starting_structure": "a measured one from the Crystallography Open Database"}, "values": {"refractive_index_at_long_wavelengths": 1.78, "electronic_permittivity": 3.16, "refractive_index_at_589_nm": 1.83, "refractive_index_at_589_nm_by_polarisation": {"at 19° from a": 1.62, "at 6° from b": 1.81, "at 20° from c": 2.03}, "birefringence_at_long_wavelengths": 0.338, "birefringence_at_589_nm": 0.409, "abbe_number": 20, "onset_of_direct_absorption_at_1_per_μm_eV": 4.13, "onset_above_band_gap_eV": 0.0, "onset_of_direct_absorption_at_10_per_μm_eV": 4.13, "direct_absorption_at_589_nm_per_μm": 0, "efficiency_of_an_ideal_solar_cell_0.5_μm_thick_by_direct_absorption_percent": 0.0}, "ground_state": {"method": "r²SCAN+rVV10", "program": "our DFT code", "energy_above_hull_meV_per_atom": 206, "magnetic_order_without_4f_moments": "none"}, "notes_on_the_results": {"notes": ["Every transition is moved up by 0.87 eV, which makes the least direct gap 4.13 eV, as in HSE06. That is also its band gap.", "The transition across r²SCAN+rVV10's least direct gap, at the zone-boundary point k = (0.5, 0, 0), is allowed: its Kane energy 2|p|²/m is 1.49 eV, as a mean over polarisations.", "Some polarisation reaches 1 per μm at 4.13 eV, and at 4.90 eV all of them do, a spread of 0.77 eV. The first polarisation lies at 24° from c and the last at 17° from a, 86° apart.", "Up to 11 eV, the mean ε₂, smoothed, has 6 peaks, of which the lowest in energy and the most prominent are 4.2 at 4.3 eV, 1.5 at 5.1 eV, 1.7 at 6.5 eV and 1.9 at 8.2 eV.", "The onsets share the error of HSE06's gap. In our tests on crystals other than halides to which it gave 4 to 6 eV, HSE06 missed 14 measured band gaps by 0.4 eV on average, nearly always too narrow, and 28 edges of absorption by as much, either way."], "on_the_method": {"known_error": "We have no test with 4f electrons held in the core, and in our tests on 54 other crystals with direct gaps over 1.2 eV, it missed the refractive index measured below the gap by 3% on average."}}, "run_times": {"this_property": ["Our DFT code, HSE06 single point with band energies (46 atoms, 12 k-points, bands at 6 k-points): 4.8 min on 16 vCPUs (AMD EPYC).", "Our DFT code, r²SCAN+rVV10 single point with independent-particle optics, 2 runs (46 atoms, 36 k-points): 33 s (1 k-point for the optics, 76 empty bands) and 5.4 min (124 empty bands) on 16 vCPUs (AMD EPYC).", "Together these used 2.9 vCPU-hours."]}}